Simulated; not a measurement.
{"formula": "BaSr3Zn3", "space_group": "R-3m", "property": "plasma frequency and Fermi velocity", "method": {"name": "r²SCAN", "program": "The DFT code and BoltzTraP2 26.3.1", "known_error": "In our tests on 28 metals, its plasma frequencies missed the measured ones by 13% in the median and were mostly too high, most of all in the magnets Fe and FeSn, at 1.7 and 2.6 times the measured."}, "notes": ["BoltzTraP2 interpolated the bands from 891 irreducible k-points. The sums over the Fermi surface are at 300 K, without spin–orbit coupling. The plasma frequency is Drude's, unscreened. All electrons are taken to have one mean free path λ, which isn't calculated. Correlations that make electrons heavier are left out.", "These are the figures of the magnetic order that is given, and can change much with that order.", "The remaining notes are on the crystal's structure and ground state.", "r²SCAN can give a metal moments that are too large, or that the real one lacks, and can choose the wrong order."], "caution": "The crystal's structure or ground state is in some doubt; see the notes after the results.", "values": {"plasma_frequency_eV": 1.83, "rms_fermi_velocity_1e5_m_per_s": 2.52, "resistivity_times_mean_free_path_1e-16_ohm_m2": 40.8, "lowest_plasma_frequency_eV": 1.76, "highest_plasma_frequency_eV": 1.87, "resistivity_times_mean_free_path_along_best_axis_1e-16_ohm_m2": 39.1, "resistivity_times_mean_free_path_along_worst_axis_1e-16_ohm_m2": 44.7, "spin_polarisation_of_current_percent": 27}, "structure": {"cell": {"a": 8.956, "c": 24.434}, "sites": [["Ba", "6c", 0, 0, 0.102], ["Sr", "18h", 0.1654, 0.8346, 0.4159], ["Zn", "18h", 0.1722, 0.8278, 0.6669]], "relaxed_in": "r²SCAN", "starting_structure": "a calculated one from the Alexandria database"}, "ground_state": {"method": "r²SCAN", "program": "dft", "energy_above_hull_meV_per_atom": 66, "magnetic_order": "ferromagnetic", "kind_of_order_is_decided_in_this_method": false}, "notes_on_the_results": {"notes": ["The plasma frequency is 1.87 eV in the ab plane and 1.76 along c, with a root mean square of 1.83.", "The resistivity times λ is 39.1 × 10⁻¹⁶ Ω m² in the ab plane and 44.7 along c, with a harmonic mean of 40.8.", "The mean plasma frequency is 1.46 eV for the majority spin and 1.11 eV for the minority spin, which add in squares. In these sums the two spins have 0.47 and 0.35 states per eV and atom, with root-mean-square velocities of 2.66 and 2.32 × 10⁵ m/s. With one relaxation time, the current's spin polarisation is 27%, in favour of the majority spin.", "The remaining notes are on the crystal's structure and ground state.", "The magnetic order is undecided, since no order with opposed spins was tried."]}, "run_times": {"this_property": ["r²SCAN single point with band energies, 9 runs (14 atoms, 196 k-points, spin-polarised): from 42 s (bands at 24 k-points) to 10 min (bands at 891 k-points) on 16 vCPUs, summing to 25 min.", "BoltzTraP2, band interpolation and Boltzmann transport, 5 runs (14 atoms): from 4 s (19 bands, 24 irreducible k-points) to 12 s (20 bands, 891 irreducible k-points) on 4 vCPUs (AMD EPYC), summing to 30 s.", "Together these used 6.7 vCPU-hours."]}}